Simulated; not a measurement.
{"formula": "NaLiZn2H6", "space_group": "C2/c", "property": "band gap", "method": {"name": "HSE06, without phonons or spin–orbit coupling, but for the values that name the coupling", "program": "dft", "known_error": "In our tests on crystals other than halides to which it gave 4 to 6 eV, HSE06 missed 14 measured band gaps by 0.4 eV on average, nearly always too narrow, and 28 edges of absorption by as much, either way."}, "notes": ["HSE06's band edges were sought on its k-mesh, at points where the ground state's bands lie at or near their edges, and where its own levels pointed to a narrower gap. So a place that symmetry doesn't fix is usually taken from those bands, and is only rough.", "Coordinates of k are in the reciprocal axes of the conventional cell."], "structure": {"cell": {"a": 10.044, "b": 9.255, "c": 5.482, "beta": 113.38}, "sites": [["Na", "4e", 0, 0.1049, 0.25], ["Li", "4e", 0, 0.7311, 0.25], ["Zn", "8f", 0.2112, 0.4103, 0.1808], ["H", "8f", 0.1142, 0.1049, 0.6899], ["H", "8f", 0.1148, 0.2667, 0.1191], ["H", "8f", 0.1551, 0.5204, 0.3673]], "relaxed_in": "r²SCAN", "starting_structure": "a calculated one from the Alexandria database"}, "values": {"band_gap_eV": 4.2, "gap_type": "indirect", "valence_top_at": "near k = (0.71, 0, −0.55)", "conduction_bottom_at": "Γ", "least_direct_gap_eV": 4.63, "least_direct_gap_at": "near k = (0.12, 0, 0)", "band_gap_with_spin_orbit_eV": 4.2}, "ground_state": {"method": "r²SCAN", "program": "dft", "energy_above_hull_meV_per_atom": 30, "band_gap_eV": 3.44, "magnetic_order": "none"}, "notes_on_the_results": {"notes": ["Spin–orbit coupling doesn't change the gap in r²SCAN on this structure, and so is taken not to change HSE06's."]}, "run_times": {"this_property": ["HSE06 single point with band energies (20 atoms, 24 k-points, bands at 4 k-points): 21 s on 16 vCPUs (Intel Xeon).", "r²SCAN+SOC single point with band energies (20 atoms, 45 k-points, with a search for the band edges over many further k-points): 11 s on 16 vCPUs (Intel Xeon).", "Together these used 8.5 vCPU-minutes.", "Of these, the runs added for a study of the band edges with spin–orbit coupling (methods run: r²SCAN+SOC) used 2.9 vCPU-minutes.", "A calculation may also rest on runs that weren't added for it."]}}